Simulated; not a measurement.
{"material": "amorphous SiO₂/largely crystalline HfO₂ with an oxide layer of 75% Sn and 25% Sr", "family": "dipole layers between amorphous silica and largely crystalline hafnia", "design": {"dopant": "Sr", "codopant": "Sn", "share": 75}, "added_cations_1e14_per_cm2": {"Sn": 5.44, "Sr": 1.81}, "method": "Learned potentials made this structure. NEP89 quenched the two films, and PET-MAD relaxed them, and then, with every mass set to 25 u, melted the middle of the stack at 5000 K, held it at 3200 K for 4.5 ps, cooled it to 1400 K in 9 ps and then to 100 K, and relaxed it. r²SCAN at 500 eV (PAW, Γ point, dipole correction) then relaxed it for up to 12 steps, towards 0.12 eV/Å. Atoms tagged 0 stayed where the potentials put them, and those tagged 2 moved as one body. The undoped stacks' and crystalline oxides' values were calculated beforehand in the DFT code, with the same PAW files. A threshold shift is the vacuum step of a blank, which is the same stack with a layer of HfO₂, less this stack's.", "check_against_measurements": "This method missed its check: for six elements, differences between mean shifts were 0.32 V off, where 0.25 was allowed and predicting no change gives 0.44. That supports a large change's direction, and not its size. The other quantities are unchecked. No measured shift was compared for Sn. Measured with Sr alone, in other stacks: the most negative of five caps of unknown dose (Kirsch et al., Applied Physics Letters, 2008), whose shifts were 0.25 to 0.6 V in size (Sivasubramani et al., VLSI Symposium 2007).", "limits": "There is no silicon channel, gate metal or fixed charge, and the layer was put at the interface by hand. The potentials have no explicit long-range electrostatics. PET-MAD's energies favour large dipoles more than r²SCAN's do, so it probably exaggerates differences between layers. The slab's free faces can set its gap. The melt's height is fixed by an assumed volume for each oxide, which the added thickness mostly repeats.", "note": "This is one small glass. Its step scatters from glass to glass by 0.6 to 1.2 V, depending on the layer, so only the mean of many is a prediction. A state's shares are as the DFT code divides it among the atoms, and another division would give other shares.", "zero_of_the_shifts": "The blank only adds HfO₂ to HfO₂, which should shift nothing, yet its vacuum step lies 0.26 ± 0.05 V from that of the stack with no layer, for an unknown cause. So the zero of these shifts is unsure by about that much, and those from the blank were mostly more negative than the measured ones.", "threshold_shift_of_all_cells_V": {"mean": -0.288, "standard_error": 0.073, "cells": 123, "mean_from_the_stack_with_no_layer": -0.022}, "r2SCAN": {"vacuum_step_hafnia_less_silica_eV": -1.201, "slab_gap_eV": 2.991, "highest_filled_state_shares": {"Si": 0.0, "O": 0.96, "Hf": 0.04, "Sn": 0.0, "Sr": 0.0}, "lowest_empty_state_shares": {"Si": 0.04, "O": 0.57, "Hf": 0.03, "Sn": 0.35, "Sr": 0.01}, "threshold_shift_V": -0.4, "largest_force_left_eV_per_angstrom": 0.059, "dopants": {"Sn": {"effective_coordination_number": 4.66, "oxygen_bond_angstrom": 2.013, "share_of_its_oxygens_on_Si": 0.52, "share_of_its_oxygens_on_Hf": 0.3}, "Sr": {"effective_coordination_number": 5.13, "oxygen_bond_angstrom": 2.486, "share_of_its_oxygens_on_Si": 0.73, "share_of_its_oxygens_on_Hf": 0.18}}, "Si_O_Si_bridges": 41, "oxygens_on_one_Si": 14, "O_O_bonds": 0}, "structure_from_the_learned_potentials": {"cell_angstrom": [10.5, 10.5, 29.0], "elements": "Si Si Si Si O Si O O O O O O O O Si O Si O O O O Si Si O Si O Si Si O Si O Si O O Si O O Si Si O Si O O O Si O Si O O O O O O O O Si O O O Si O O O O O O Si O O O Si O O O O Hf Hf Hf O O Hf O Hf O Hf O O Hf O O Hf Hf O O Hf Hf O O Hf Hf O O O O Hf O O Hf O Hf O O Hf O O O O O O O Hf O O O O Hf Hf O O O O O Hf Hf O O O O O O O O Hf Hf O Sn O Sn O O O Sn Sn O O Sr O O O Sn O O O Sn Sr O", "tags": "1011010101001010100110011001000000101001000111001101111100101101010111101222222221111221111221211111112211122121212122121112112122111222121222221111111111111111111111", "positions_angstrom": [[7.771, 2.289, 11.074], [0.029, 0.477, 6.111], [3.361, 4.514, 14.974], [1.839, 1.641, 9.981], [0.359, 4.674, 5.471], [1.921, 4.634, 10.633], [9.82, 3.483, 7.494], [0.767, 1.143, 13.108], [0.684, 6.24, 7.681], [6.714, 1.153, 10.625], [0.181, 1.954, 5.459], [3.672, 9.9, 7.763], [10.181, 7.476, 10.048], [10.15, 7.222, 5.482], [4.488, 3.994, 9.371], [7.643, 7.976, 5.56], [10.298, 6.176, 9.072], [6.54, 6.491, 7.358], [8.519, 3.264, 5.191], [8.938, 1.417, 11.892], [3.013, 8.321, 10.021], [5.299, 6.483, 8.37], [2.772, 0.63, 7.161], [2.211, 5.578, 11.924], [10.362, 0.665, 11.875], [7.267, 3.893, 7.413], [9.726, 9.904, 8.632], [3.449, 6.256, 12.73], [4.418, 3.445, 7.862], [9.18, 8.419, 5.987], [9.658, 9.838, 5.311], [4.358, 3.107, 6.292], [4.987, 6.878, 5.28], [2.139, 1.494, 8.389], [8.763, 9.519, 15.381], [1.559, 10.446, 6.319], [7.23, 3.012, 12.453], [0.732, 6.16, 6.051], [6.57, 6.749, 5.77], [5.395, 7.786, 9.299], [3.713, 6.039, 5.942], [9.44, 8.628, 7.606], [3.912, 6.239, 7.546], [4.585, 2.81, 10.455], [4.534, 8.143, 10.604], [2.955, 7.496, 13.716], [8.556, 4.02, 8.368], [9.779, 0.637, 7.555], [4.721, 0.788, 13.299], [8.359, 10.433, 14.068], [2.232, 6.563, 5.55], [1.928, 3.0, 10.829], [5.579, 5.193, 9.361], [10.39, 9.497, 11.925], [8.31, 3.167, 9.787], [9.337, 8.526, 10.998], [7.074, 5.351, 5.12], [8.817, 5.601, 8.691], [5.646, 7.233, 14.928], [9.993, 3.36, 5.882], [8.163, 7.936, 11.814], [2.928, 0.403, 10.375], [3.708, 4.437, 5.594], [0.384, 1.096, 10.383], [3.584, 1.677, 6.203], [0.509, 5.035, 9.998], [7.146, 3.866, 5.788], [3.122, 4.846, 9.611], [0.98, 9.596, 8.897], [8.863, 9.749, 9.936], [2.574, 9.602, 9.17], [5.812, 2.971, 5.558], [9.67, 0.024, 18.347], [0.708, 6.622, 23.827], [7.711, 6.621, 23.82], [4.211, 0.003, 22.35], [5.96, 2.667, 23.45], [7.71, 0.005, 22.351], [5.96, 4.138, 22.058], [9.462, 6.666, 21.865], [9.459, 2.667, 23.457], [7.753, 8.013, 20.02], [3.98, 9.696, 17.937], [5.662, 5.278, 18.204], [0.604, 9.144, 17.701], [5.962, 6.665, 21.864], [9.461, 4.138, 22.066], [4.354, 3.752, 18.005], [5.084, 9.486, 11.275], [4.292, 5.65, 20.328], [7.826, 9.421, 18.498], [7.711, 5.252, 22.347], [7.706, 3.815, 23.878], [0.692, 5.491, 20.231], [0.711, 5.254, 22.353], [7.692, 4.372, 18.241], [0.895, 2.665, 19.784], [4.057, 7.871, 19.02], [0.567, 4.078, 18.417], [2.411, 1.323, 19.788], [2.477, 1.015, 15.168], [2.128, 10.462, 18.276], [2.457, 1.418, 21.868], [2.459, 9.391, 22.066], [9.648, 1.398, 19.773], [0.734, 0.218, 20.363], [9.513, 2.63, 14.888], [0.708, 0.005, 22.353], [5.962, 1.415, 21.867], [5.924, 6.799, 19.607], [2.456, 6.669, 21.869], [7.723, 0.542, 20.101], [4.21, 5.253, 22.349], [3.982, 2.704, 19.691], [4.212, 6.62, 23.823], [0.979, 7.834, 19.264], [9.459, 9.389, 22.061], [4.211, 3.812, 23.876], [4.081, 0.139, 20.202], [5.961, 9.387, 22.06], [5.731, 1.319, 19.641], [6.399, 1.856, 15.318], [7.651, 5.454, 20.023], [0.71, 1.372, 23.828], [9.577, 5.451, 18.203], [9.54, 6.864, 19.638], [2.46, 2.667, 23.453], [4.136, 5.108, 13.645], [7.709, 9.063, 23.878], [0.707, 9.065, 23.878], [2.355, 8.399, 16.724], [2.552, 4.85, 18.463], [2.542, 6.5, 19.714], [2.459, 7.917, 23.454], [4.211, 9.062, 23.877], [0.71, 3.815, 23.88], [1.003, 2.976, 16.894], [7.71, 1.372, 23.827], [4.311, 1.355, 17.523], [4.209, 1.37, 23.822], [2.46, 4.139, 22.064], [9.46, 1.418, 21.871], [5.961, 7.915, 23.45], [9.459, 7.916, 23.451], [4.15, 3.387, 15.88], [7.89, 1.937, 14.062], [5.903, 10.11, 18.584], [4.889, 1.036, 11.36], [9.114, 2.993, 18.69], [6.599, 7.692, 17.801], [7.639, 5.034, 16.359], [0.965, 2.341, 14.992], [7.206, 6.894, 16.108], [4.531, 6.958, 11.72], [1.98, 3.93, 14.391], [6.558, 8.816, 13.198], [9.348, 8.05, 17.946], [6.321, 2.866, 18.518], [3.309, 5.739, 16.048], [4.492, 1.275, 15.398], [7.748, 9.898, 16.545], [4.492, 9.592, 15.927], [10.361, 9.578, 15.75], [3.807, 7.597, 15.584], [1.583, 9.548, 14.024], [8.395, 7.962, 14.936]]}, "structure_after_r2SCAN": {"cell_angstrom": [10.5, 10.5, 29.0], "elements": "Si Si Si Si O Si O O O O O O O O Si O Si O O O O Si Si O Si O Si Si O Si O Si O O Si O O Si Si O Si O O O Si O Si O O O O O O O O Si O O O Si O O O O O O Si O O O Si O O O O Hf Hf Hf O O Hf O Hf O Hf O O Hf O O Hf Hf O O Hf Hf O O Hf Hf O O O O Hf O O Hf O Hf O O Hf O O O O O O O Hf O O O O Hf Hf O O O O O Hf Hf O O O O O O O O Hf Hf O Sn O Sn O O O Sn Sn O O Sr O O O Sn O O O Sn Sr O", "tags": "1011010101001010100110011001000000101001000111001101111100101101010111101222222221111221111221211111112211122121212122121112112122111222121222221111111111111111111111", "positions_angstrom": [[7.703, 2.261, 10.986], [0.029, 0.477, 6.111], [3.306, 4.426, 14.753], [1.795, 1.617, 9.97], [0.359, 4.674, 5.471], [1.868, 4.598, 10.587], [9.82, 3.483, 7.494], [0.72, 1.095, 12.974], [0.684, 6.24, 7.681], [6.646, 1.172, 10.422], [0.181, 1.954, 5.459], [3.672, 9.9, 7.763], [10.16, 7.466, 10.036], [10.15, 7.222, 5.482], [4.437, 4.005, 9.357], [7.643, 7.976, 5.56], [10.289, 6.172, 9.063], [6.54, 6.491, 7.358], [8.519, 3.264, 5.191], [8.867, 1.391, 11.778], [2.994, 8.3, 9.98], [5.299, 6.483, 8.37], [2.772, 0.63, 7.161], [2.194, 5.59, 11.822], [10.272, 0.618, 11.78], [7.267, 3.893, 7.413], [9.726, 9.904, 8.632], [3.463, 6.228, 12.599], [4.418, 3.445, 7.862], [9.18, 8.419, 5.987], [9.658, 9.838, 5.311], [4.358, 3.107, 6.292], [4.987, 6.878, 5.28], [2.139, 1.494, 8.389], [8.716, 9.407, 15.134], [1.559, 10.446, 6.319], [7.09, 2.903, 12.37], [0.732, 6.16, 6.051], [6.57, 6.749, 5.77], [5.399, 7.824, 9.234], [3.713, 6.039, 5.942], [9.44, 8.628, 7.606], [3.912, 6.239, 7.546], [4.519, 2.836, 10.458], [4.526, 8.15, 10.531], [2.967, 7.459, 13.571], [8.556, 4.02, 8.368], [9.779, 0.637, 7.555], [4.705, 0.783, 13.192], [8.301, 10.377, 13.869], [2.232, 6.563, 5.55], [1.858, 2.972, 10.824], [5.52, 5.213, 9.391], [10.302, 9.461, 11.868], [8.295, 3.181, 9.768], [9.253, 8.495, 10.943], [7.074, 5.351, 5.12], [8.817, 5.601, 8.691], [5.599, 7.128, 14.77], [9.993, 3.36, 5.882], [8.038, 7.916, 11.699], [2.879, 0.38, 10.368], [3.708, 4.437, 5.594], [0.328, 1.057, 10.301], [3.584, 1.677, 6.203], [0.45, 5.004, 9.983], [7.146, 3.866, 5.788], [3.031, 4.792, 9.523], [0.964, 9.571, 8.884], [8.808, 9.737, 9.894], [2.553, 9.592, 9.152], [5.812, 2.971, 5.558], [9.564, -0.092, 18.057], [0.612, 6.477, 23.514], [7.616, 6.476, 23.507], [4.115, -0.142, 22.037], [5.864, 2.522, 23.137], [7.615, -0.141, 22.038], [5.865, 3.993, 21.745], [9.367, 6.521, 21.552], [9.364, 2.522, 23.144], [7.671, 7.892, 19.757], [3.865, 9.567, 17.738], [5.606, 5.143, 17.896], [0.523, 9.036, 17.462], [5.866, 6.52, 21.552], [9.365, 3.993, 21.753], [4.271, 3.63, 17.801], [5.042, 9.504, 11.198], [4.206, 5.501, 20.005], [7.733, 9.298, 18.232], [7.615, 5.107, 22.034], [7.611, 3.67, 23.565], [0.591, 5.355, 19.919], [0.615, 5.109, 22.04], [7.612, 4.234, 17.915], [0.788, 2.55, 19.501], [3.974, 7.71, 18.686], [0.457, 3.964, 18.139], [2.318, 1.238, 19.49], [2.439, 0.956, 14.965], [2.026, 10.383, 17.979], [2.361, 1.273, 21.555], [2.364, 9.246, 21.753], [9.554, 1.278, 19.472], [0.644, 0.092, 20.046], [9.465, 2.595, 14.672], [0.613, -0.14, 22.04], [5.866, 1.27, 21.554], [5.858, 6.64, 19.319], [2.361, 6.524, 21.556], [7.63, 0.418, 19.8], [4.115, 5.108, 22.036], [3.919, 2.59, 19.495], [4.116, 6.474, 23.51], [0.893, 7.704, 19.003], [9.364, 9.244, 21.748], [4.116, 3.667, 23.563], [3.962, -0.013, 19.871], [5.866, 9.242, 21.748], [5.638, 1.192, 19.345], [6.356, 1.743, 15.255], [7.567, 5.315, 19.709], [0.614, 1.227, 23.515], [9.474, 5.342, 17.889], [9.446, 6.735, 19.346], [2.364, 2.521, 23.14], [4.137, 5.039, 13.466], [7.613, 8.918, 23.565], [0.612, 8.919, 23.566], [2.267, 8.293, 16.5], [2.457, 4.708, 18.193], [2.448, 6.356, 19.416], [2.363, 7.772, 23.141], [4.115, 8.916, 23.564], [0.615, 3.67, 23.567], [0.978, 2.878, 16.636], [7.615, 1.227, 23.514], [4.202, 1.309, 17.353], [4.114, 1.225, 23.509], [2.365, 3.994, 21.751], [9.364, 1.273, 21.558], [5.865, 7.77, 23.137], [9.364, 7.771, 23.138], [4.098, 3.307, 15.662], [7.81, 1.874, 13.974], [5.81, 9.985, 18.282], [4.877, 1.048, 11.274], [9.04, 2.863, 18.355], [6.57, 7.527, 17.54], [7.582, 4.883, 16.02], [0.922, 2.273, 14.747], [7.214, 6.764, 15.848], [4.554, 6.94, 11.614], [1.958, 3.828, 14.114], [6.44, 8.784, 13.114], [9.271, 7.932, 17.674], [6.252, 2.745, 18.272], [3.178, 5.65, 15.815], [4.431, 1.202, 15.246], [7.659, 9.734, 16.277], [4.401, 9.517, 15.724], [10.303, 9.487, 15.514], [3.775, 7.49, 15.442], [1.591, 9.477, 13.861], [8.37, 7.851, 14.669]]}, "run_times": ["melt and quench of 2 cells with the learned potential PET-MAD, 64 runs (166 atoms): 2,169 to 5,450 s each on 4 vCPUs (AMD EPYC, Intel Xeon).", "r²SCAN relaxation, 127 runs (166 atoms): 110 to 1,096 s each on 16 vCPUs (AMD EPYC, Intel Xeon).", "HSE06 single point, 4 runs (166 atoms): 696 to 1,161 s each on 16 vCPUs (Intel Xeon)."]}